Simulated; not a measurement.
{"formula": "Ag5InF8", "space_group": "C2/m", "property": "Seebeck coefficient against doping and temperature", "of": {"carriers": "electrons"}, "method": {"name": "Boltzmann equation at a constant relaxation time, on r²SCAN's bands with spin–orbit coupling", "program": "The DFT code and BoltzTraP2 26.3.1", "known_error": "In our tests on 18 doped crystals with gaps under 1 eV in r²SCAN, it missed 76 measured coefficients by 24 μV/K in the median, and nine in ten by under 100."}, "notes": ["BoltzTraP2 interpolated the bands from 139 k-points that symmetry leaves distinct, and misses further points near the edges by about 1 meV.", "Each mass is that of one parabolic band with as many electrons and the same conductivity or Seebeck coefficient. Those are of the electrons alone, and count the undoped crystal's own among them.", "The values without an axis are for grains of all orientations side by side. In so low a symmetry the axes are the conductivity's principal ones, which are found anew at each doping and temperature.", "While one sign of carrier conducts, the coefficient depends on how the relaxation time changes with energy, and not on its length. The second set of values has scattering in proportion to the density of states, which in doped crystals missed measurements by more, nearly always falling short, and sometimes had the wrong sign.", "The highest power factor is sought among the dopings of 10¹⁷ to 10²¹ per cm³ that give the coefficient the carriers' own sign, and leave the Fermi level within 0.5 eV of the gap.", "Doping only moves the Fermi level in the static crystal's bands, which is crude at 10²¹ per cm³. Phonon drag and polarons are left out, and whether the crystal can be so doped or so heated isn't calculated.", "The remaining notes are on the crystal's structure and ground state.", "r²SCAN puts Cu's and Ag's filled d levels too high, so such a compound's gap is typically 1 to 2 eV too narrow, and can close."], "caution": "Some of these results are doubtful; see the notes after them.", "structure": {"cell": {"a": 9.664, "b": 7.501, "c": 7.235, "beta": 123.35}, "sites": [["Ag", "2a", 0, 0, 0], ["Ag", "4e", 0.25, 0.25, 0], ["Ag", "4i", 0.3977, 0, 0.5967], ["In", "2c", 0, 0, 0.5], ["F", "4i", 0.2465, 0, 0.7699], ["F", "4i", 0.2899, 0, 0.2132], ["F", "8j", 0.0499, 0.1884, 0.332]], "relaxed_in": "r²SCAN", "starting_structure": "a calculated one from the Alexandria database"}, "values": {"net_doping_per_cm3": [1e+18, 1e+19, 1e+20, 1e+21], "seebeck_coefficient_microvolt_per_K": {"300 K": [-403, -212, -67, null], "600 K": [-491, -297, -122, null], "900 K": [-435, -342, -164, null]}, "seebeck_coefficient_with_scattering_by_density_of_states_microvolt_per_K": {"300 K": [-354, -170, -45, null], "600 K": [-445, -252, -89, null], "900 K": [-403, -297, -124, null]}, "seebeck_coefficient_by_axis_microvolt_per_K": {"best conducting": {"300 K": [-402, -211, -67, null], "600 K": [-490, -296, -122, null], "900 K": [-424, -340, -162, null]}, "second": {"300 K": [-403, -212, -68, null], "600 K": [-492, -297, -123, null], "900 K": [-445, -344, -164, null]}, "third": {"300 K": [-403, -212, -68, null], "600 K": [-492, -297, -123, null], "900 K": [-440, -344, -165, null]}}, "conductivity_over_relaxation_time_1e18_per_ohm_m_s": {"300 K": [0.057, 0.57, 5.5, null], "600 K": [0.057, 0.56, 5.5, null], "900 K": [0.17, 0.58, 5.4, null]}, "conductivity_over_relaxation_time_by_axis_1e18_per_ohm_m_s": {"best conducting": {"300 K": [0.063, 0.63, 6.1, null], "600 K": [0.063, 0.62, 6.0, null], "900 K": [0.19, 0.64, 5.9, null]}, "second": {"300 K": [0.058, 0.58, 5.7, null], "600 K": [0.058, 0.57, 5.6, null], "900 K": [0.17, 0.59, 5.6, null]}, "third": {"300 K": [0.049, 0.49, 4.9, null], "600 K": [0.049, 0.49, 4.8, null], "900 K": [0.15, 0.51, 4.8, null]}}, "undoped_seebeck_coefficient_microvolt_per_K": {"600 K": -649, "900 K": -445}, "undoped_seebeck_coefficient_with_scattering_by_density_of_states_microvolt_per_K": {"600 K": -645, "900 K": -420}, "undoped_seebeck_coefficient_by_axis_microvolt_per_K": {"best conducting": {"600 K": -613, "900 K": -429}, "second": {"600 K": -676, "900 K": -458}, "third": {"600 K": -665, "900 K": -451}}, "undoped_conductivity_over_relaxation_time_1e18_per_ohm_m_s": {"600 K": 0.0056, "900 K": 0.14}, "undoped_conductivity_over_relaxation_time_by_axis_1e18_per_ohm_m_s": {"best conducting": {"600 K": 0.0063, "900 K": 0.15}, "second": {"600 K": 0.0056, "900 K": 0.14}, "third": {"600 K": 0.0048, "900 K": 0.12}}, "undoped_carriers_of_each_sign_per_cm3": {"600 K": 9.7e+16, "900 K": 2.5e+18}, "fermi_level_above_the_conduction_band_bottom_eV": {"300 K": [-0.05, 0.01, 0.15, null], "600 K": [-0.17, -0.04, 0.14, null], "900 K": [-0.21, -0.11, 0.12, null]}, "conductivity_mass_in_electron_masses": {"300 K": [0.5, 0.5, 0.51, null], "600 K": [0.5, 0.5, 0.51, null], "900 K": [0.51, 0.51, 0.52, null]}, "seebeck_mass_in_electron_masses": {"300 K": [0.49, 0.49, 0.5, null], "600 K": [0.5, 0.5, 0.5, null], "900 K": [0.5, 0.5, 0.5, null]}, "highest_power_factor_over_relaxation_time_1e10_W_per_m_K2_s": {"300 K": 3.0, "600 K": 8.3, "900 K": 15}, "doping_at_that_power_factor_per_cm3": {"300 K": 3e+19, "600 K": 8e+19, "900 K": 2e+20}, "seebeck_coefficient_at_that_power_factor_microvolt_per_K": {"300 K": -129, "600 K": -135, "900 K": -135}, "gap_of_these_bands_eV": 0.82}, "ground_state": {"method": "r²SCAN", "program": "dft", "energy_above_hull_meV_per_atom": 42, "magnetic_order": "none"}, "notes_on_the_results": {"notes": ["The undoped crystal's own electrons and holes change the coefficient by 10 μV/K or more up to 10¹⁸ per cm³ at 900 K, and the second set's often at heavier doping and lower temperature too. Those values hang on the gap, and on giving electrons and holes the same relaxation time. r²SCAN usually makes a gap too narrow. HSE06 gives these bands a gap of 2.23 eV.", "The bands have a gap of 0.82 eV, against a gap of 0.90 eV without spin–orbit coupling.", "Within 0.3 eV of their bottom, the conduction bands have minima at Γ (one valley).", "The undoped values hang on the gap, and the coefficient above all on the assumption that electrons and holes have the same relaxation time. At 600 K they hold only for a perfect crystal, since a real one's defects can outnumber so few carriers. At 300 K the gap is too wide for the sums to give them.", "A null Seebeck coefficient at one doping is where the Fermi level would lie over 0.5 eV beyond the gap, which wasn't calculated.", "The remaining notes are on the crystal's structure and ground state.", "Another structure of this formula, one built by analogy with a form of ErAg₅F₈, in space group I-4, lies 28 meV per atom below the crystal."]}, "run_times": {"this_property": ["r²SCAN+SOC single point with band energies, 3 runs (14 atoms, 80 k-points): from 11 s (bands at 55 k-points) to 37 s (bands at 42 k-points) on 16 vCPUs, summing to 79 s.", "BoltzTraP2, band interpolation and Boltzmann transport (14 atoms, 14 bands, 139 irreducible k-points): 9 s on 4 vCPUs (AMD EPYC).", "BoltzTraP2, band interpolation and search for valleys (14 atoms, 14 bands, 139 irreducible k-points): 3 s on 4 vCPUs (AMD EPYC).", "Together these used 22 vCPU-minutes."]}}